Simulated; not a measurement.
{"formula": "YSc5N6", "space_group": "C2/m", "property": "Seebeck coefficient against doping and temperature", "of": {"carriers": "holes"}, "method": {"name": "Boltzmann equation at a constant relaxation time, on HSE06's bands with spin–orbit coupling, as our own script fitted them to its levels and r²SCAN's", "program": "The DFT code and BoltzTraP2 26.3.1", "known_error": "In our tests on 16 doped crystals with gaps under 1 eV in r²SCAN, it missed 66 measured coefficients by 20 μV/K in the median, and nine in ten by under 70."}, "notes": ["BoltzTraP2 interpolated the bands from 522 k-points that symmetry leaves distinct, and misses further points near the edges by about 2 meV.", "Each mass is that of one parabolic band with as many holes and the same conductivity or Seebeck coefficient. Those are of the holes alone, and count the undoped crystal's own among them.", "The values without an axis are for grains of all orientations side by side. In so low a symmetry the axes are the conductivity's principal ones, which are found anew at each doping and temperature.", "While one sign of carrier conducts, the coefficient depends on how the relaxation time changes with energy, and not on its length. The second set of values has scattering in proportion to the density of states, which in doped crystals missed measurements by more, nearly always falling short, and sometimes had the wrong sign.", "The highest power factor is sought among the dopings of 10¹⁷ to 10²¹ per cm³ that give the coefficient the carriers' own sign, and leave the Fermi level within 0.5 eV of the gap.", "Doping only moves the Fermi level in the static crystal's bands, which is crude at 10²¹ per cm³. Phonon drag and polarons are left out, and whether the crystal can be so doped or so heated isn't calculated."], "caution": "Some of these results are doubtful; see the notes after them.", "values": {"net_doping_per_cm3": [1e+18, 1e+19, 1e+20, 1e+21], "seebeck_coefficient_microvolt_per_K": {"300 K": [481, 289, 126, 33], "600 K": [586, 390, 203, 67], "900 K": [523, 446, 255, 98]}, "seebeck_coefficient_with_scattering_by_density_of_states_microvolt_per_K": {"300 K": [401, 214, 82, 14], "600 K": [516, 321, 148, 32], "900 K": [412, 379, 195, 52]}, "seebeck_coefficient_by_axis_microvolt_per_K": {"best conducting": {"300 K": [474, 283, 124, 34], "600 K": [583, 387, 201, 67], "900 K": [526, 444, 253, 98]}, "second": {"300 K": [484, 292, 127, 33], "600 K": [588, 391, 204, 67], "900 K": [522, 446, 255, 98]}, "third": {"300 K": [486, 293, 128, 33], "600 K": [588, 391, 204, 67], "900 K": [520, 446, 255, 99]}}, "conductivity_over_relaxation_time_1e18_per_ohm_m_s": {"300 K": [0.058, 0.58, 5.8, 53], "600 K": [0.057, 0.57, 5.7, 52], "900 K": [0.064, 0.56, 5.5, 51]}, "conductivity_over_relaxation_time_by_axis_1e18_per_ohm_m_s": {"best conducting": {"300 K": [0.063, 0.62, 6.0, 53], "600 K": [0.06, 0.59, 5.8, 53], "900 K": [0.065, 0.57, 5.7, 51]}, "second": {"300 K": [0.056, 0.56, 5.7, 52], "600 K": [0.056, 0.56, 5.6, 52], "900 K": [0.063, 0.55, 5.5, 50]}, "third": {"300 K": [0.056, 0.56, 5.7, 52], "600 K": [0.056, 0.56, 5.6, 51], "900 K": [0.063, 0.55, 5.5, 50]}}, "undoped_seebeck_coefficient_microvolt_per_K": {"600 K": -268, "900 K": -183}, "undoped_seebeck_coefficient_with_scattering_by_density_of_states_microvolt_per_K": {"600 K": -411, "900 K": -305}, "undoped_seebeck_coefficient_by_axis_microvolt_per_K": {"best conducting": {"600 K": -284, "900 K": -193}, "second": {"600 K": -281, "900 K": -187}, "third": {"600 K": -238, "900 K": -170}}, "undoped_conductivity_over_relaxation_time_1e18_per_ohm_m_s": {"600 K": 0.00089, "900 K": 0.036}, "undoped_conductivity_over_relaxation_time_by_axis_1e18_per_ohm_m_s": {"best conducting": {"600 K": 0.00089, "900 K": 0.036}, "second": {"600 K": 0.00089, "900 K": 0.036}, "third": {"600 K": 0.00088, "900 K": 0.036}}, "undoped_carriers_of_each_sign_per_cm3": {"600 K": 5500000000000000.0, "900 K": 2.3e+17}, "fermi_level_below_the_valence_band_top_eV": {"300 K": [-0.07, -0.01, 0.08, 0.34], "600 K": [-0.21, -0.09, 0.05, 0.33], "900 K": [-0.37, -0.19, 0.0, 0.31]}, "conductivity_mass_in_electron_masses": {"300 K": [0.48, 0.48, 0.49, 0.54], "600 K": [0.49, 0.49, 0.5, 0.54], "900 K": [0.5, 0.51, 0.51, 0.56]}, "seebeck_mass_in_electron_masses": {"300 K": [0.91, 0.93, 1.0, 1.1], "600 K": [1.0, 1.0, 1.1, 1.1], "900 K": [1.1, 1.1, 1.1, 1.2]}, "highest_power_factor_over_relaxation_time_1e10_W_per_m_K2_s": {"300 K": 9.3, "600 K": 27, "900 K": 50}, "doping_at_that_power_factor_per_cm3": {"300 K": 1e+20, "600 K": 3e+20, "900 K": 6e+20}, "seebeck_coefficient_at_that_power_factor_microvolt_per_K": {"300 K": 109, "600 K": 129, "900 K": 128}, "gap_of_these_bands_eV": 0.94}, "structure": {"cell": {"a": 5.6, "b": 9.701, "c": 5.595, "beta": 109.46}, "sites": [["Y", "2a", 0, 0, 0], ["Sc", "2d", 0, 0.5, 0.5], ["Sc", "4g", 0, 0.3337, 0], ["Sc", "4h", 0, 0.1689, 0.5], ["N", "4i", 0.2582, 0, 0.7446], ["N", "8j", 0.2434, 0.3284, 0.7453]], "relaxed_in": "r²SCAN", "starting_structure": "a calculated one from the Alexandria database"}, "ground_state": {"method": "r²SCAN", "program": "dft", "energy_above_hull_meV_per_atom": 39, "magnetic_order": "none"}, "notes_on_the_results": {"notes": ["The bands are r²SCAN's, corrected by a fit to HSE06's own levels at 50 k-points. Near the edges the fit misses a point that is left out of it by about 1 meV, on average.", "The bands have a gap of 0.94 eV, against a gap of 0.37 eV in r²SCAN with spin–orbit coupling. HSE06 was made self-consistent on a thin k-mesh, which can widen a narrow gap by about 0.05 eV.", "Within 0.3 eV of their top, the valence bands have maxima at Γ (one valley, shared by 2 bands) and at Γ (one valley, 0.04 eV lower).", "The undoped crystal's own electrons and holes change the coefficient by 10 μV/K or more up to 10¹⁸ per cm³ at 900 K, and the second set's often at heavier doping and lower temperature too. Those values hang on the gap, and on giving electrons and holes the same relaxation time.", "The undoped values hang on the gap, and the coefficient above all on the assumption that electrons and holes have the same relaxation time. At 600 K they hold only for a perfect crystal, since a real one's defects can outnumber so few carriers. At 300 K the gap is too wide for the sums to give them.", "The remaining notes are on the crystal's structure and ground state.", "In r²SCAN, a gap as narrow as this crystal's is often half the real one, or less."]}, "run_times": {"this_property": ["r²SCAN+SOC single point with band energies, 7 runs (12 atoms, 135 k-points): from 17 s (bands at 10 k-points) to 43 s (bands at 130 k-points) on 16 vCPUs (AMD EPYC), summing to 2.9 min.", "Gaussian-process model of a hybrid's correction to the bands, 3 runs: 1 s each on 4 vCPUs (AMD EPYC), summing to 3 s.", "HSE06+SOC single point with band energies, 2 runs (12 atoms, 3×3×3 k-mesh, light settings): 75 s (bands at 22 k-points) and 1.7 min (bands at 18 k-points) on 16 vCPUs (AMD EPYC).", "BoltzTraP2, band interpolation and Boltzmann transport (12 atoms, 7 bands, 522 irreducible k-points): 6 s on 4 vCPUs (AMD EPYC).", "BoltzTraP2, band interpolation and search for valleys (12 atoms, 7 bands, 522 irreducible k-points): 6 s on 4 vCPUs (AMD EPYC).", "Together these used 95 vCPU-minutes."]}}